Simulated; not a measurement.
{"formula": "Tm", "space_group": "P6_3/mmc", "property": "the elastic constants, and the bulk, shear and Young's moduli", "method": {"name": "small strains, starting from the crystal as relaxed in r²SCAN+D4", "program": "our DFT code", "run_in": "r²SCAN+D4", "as_run": ["Our DFT code strained the relaxed crystal, in r²SCAN+D4."], "in_general": "The cell is strained slightly along each independent direction, its atoms are relaxed, and the elastic constants are read from the stresses, in the ground state's own method and magnetic order. The moduli are Hill's means for a dense polycrystal at 0 K. They say how a perfect crystal gives at first, and nothing of when it yields or breaks. Our DFT code, VASP or ABINIT gives the forces and stresses, and our own scripts fit the constants to them. Outside our DFT code they also relax the atoms, and they correct VASP's stress for its cutoff.", "caveats": ["Our PAW files hold the 4f electrons of Tm in the core, as those of a trivalent ion, so its 4f moments and levels are left out unless a method treats that shell by name."]}, "notes": ["Our DFT code strained the relaxed crystal, in r²SCAN+D4."], "structure": {"cell": {"a": 3.52, "c": 5.649}, "sites": [["Tm", "2c", "1/3", "2/3", 0.25]], "relaxed_in": "r²SCAN+D4", "starting_structure": "a measured one from the Crystallography Open Database"}, "values": {"bulk_modulus_in_GPa": 46, "shear_modulus_in_GPa": 33, "Young's_modulus_in_GPa": 81}, "notes_on_the_results": {"notes": ["Elastic constants in GPa (atoms relaxed under strains of about 2%, x along a and y in the plane of a and b): C₁₁ = 94.5, C₁₂ = 32.6, C₁₃ = 17.9, C₃₃ = 90.1, C₄₄ = 33.3.", "A polycrystal, by Hill's mean: bulk modulus 46.0 GPa, shear modulus 33.4 GPa, Young's modulus 80.7 GPa, Poisson's ratio 0.21.", "A scan of these strained cells with the program dftd4 found no sharp step in D4."]}, "run_times": {"this_calculation": ["Our DFT code, r²SCAN+D4 relaxation in a fixed cell for the elastic constants, 5 runs (2 atoms, 7,935 k-points, spin-polarised): from 11 s (1 step) to 3.4 min (3 steps) on 16 vCPUs, summing to 5.5 min.", "dftd4, D4 dispersion coefficients under strain (2 atoms): 1 s on 4 vCPUs (AMD EPYC).", "Together these used 88 vCPU-minutes."]}}